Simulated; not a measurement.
{"formula": "VRh5Ga4", "space_group": "Cmmm", "property": "magnetic moments under pressure", "method": {"name": "r²SCAN, from cells of slightly less and more volume with the shape and atoms relaxed, at 0 K", "program": "dft", "known_error": "In our tests of r²SCAN on three strongly magnetic metals, the net moment's fall with pressure was within 12% of the measured one in two of them, but three times too small in YFe₂, and in 29 crystals whose d ln m/d ln V was 1 or more, another meta-GGA found no magnetic order in half, and typically differed by a factor of two in the rest."}, "notes": ["The remaining notes are on the crystal's structure and ground state.", "r²SCAN can give a metal moments that are too large, or that the real one lacks, and can choose the wrong order."], "caution": "Some of these results are doubtful; see the notes after them.", "structure": {"cell": {"a": 11.708, "b": 31.73, "c": 2.925}, "sites": [["V", "4g", 0.1163, 0, 0], ["V", "4g", 0.3813, 0, 0], ["Rh", "4f", 0.25, 0.25, 0.5], ["Rh", "4j", 0, 0.0563, 0.5], ["Rh", "4j", 0, 0.153, 0.5], ["Rh", "4j", 0, 0.2501, 0.5], ["Rh", "4j", 0, 0.3475, 0.5], ["Rh", "4j", 0, 0.4453, 0.5], ["Rh", "8q", 0.2492, 0.4483, 0.5], ["Rh", "8q", 0.2499, 0.3472, 0.5], ["Ga", "8p", 0.1249, 0.201, 0], ["Ga", "8p", 0.1247, 0.2991, 0], ["Ga", "8p", 0.1272, 0.398, 0], ["Ga", "8p", 0.128, 0.1022, 0]], "relaxed_in": "r²SCAN", "starting_structure": "a calculated one from the Alexandria database"}, "values": {"log_moment_slope_with_log_volume": null, "hydrostatic_bulk_modulus_GPa": null}, "ground_state": {"method": "r²SCAN", "program": "dft", "energy_above_hull_meV_per_atom": 23, "magnetic_order": "ferrimagnetic", "kind_of_order_is_decided_in_this_method": false}, "notes_on_the_results": {"notes": ["Under pressure the cell's shape doesn't follow smoothly, so the numbers that follow may be far off, and don't count as results. With 2% less and more volume (steps of 0.02 in ln V), and the shape and atoms relaxed, in the same magnetic order, the pressure changes by +4.54 and −3.92 GPa, which is a bulk modulus of 212 GPa. Each 1% of volume changes a by 0.44%, b by 0.18% and c by 0.38%. The integral of the spin density's size, which is 0.17 μB per atom, changes by −5.59% when squeezed and by +4.17% when stretched, so d ln m/d ln V is 2.44. The net moment changes by −0.145 and −0.144 μB per formula unit.", "Its elastic constants didn't settle whether the structure is mechanically stable, and these results are for it with its symmetry kept.", "The remaining notes are on the crystal's structure and ground state.", "The crystal's structure is within 0.1 Å of space group Pmmm.", "The crystal's relaxation began in space group P4/mmm with 10 atoms in the primitive cell, and didn't keep that symmetry."]}, "run_times": {"this_property": ["r²SCAN relaxation in a fixed cell, 8 runs (40 atoms, 208 k-points, spin-polarised): from 5.8 min (4 steps) to 21 min (11 steps) on 16 vCPUs (AMD EPYC), summing to 93 min."]}}